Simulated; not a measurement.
{"formula": "Ge3N4", "space_group": "P6_3/m", "property": "point defect", "of": {"defect": "Cr on Ge's site"}, "method": {"name": "r²SCAN supercell at one k-point, searched from several starting structures in PBEsol, relaxed in VASP, given its energies by single points in our DFT code, corrected for its size, and set against HSE06's band edges", "program": "VASP 6.6.1 for the supercells' structures, with our DFT code for their energies, our DFT code for the band edges and the permittivity, and pydefect 0.10.1 for the correction", "known_error": "Twenty-nine levels of Ti to Cu, nearly all in tetrahedral semiconductors, were 0.2 eV from measured ones on average, but both in gaps of over 3.5 eV were 0.8 too high; formation energies were 0.5 eV off for Schottky and Frenkel pairs, nearly all in halides, and a like calculation of neutral oxygen vacancies was 0.8 eV off. All those tests but the oxygen vacancies' had VASP's energies for the supercells, and not our DFT code's. The cells weren't relaxed again in our DFT code, which would usually change the energies only slightly. A capture's relaxation and emission peak are more sensitive to that."}, "notes": ["Charges from +2 to −2 were calculated, in a supercell of 84 atoms whose images lie 10.1 Å apart. There, at one mean-value k-point, away from Γ, VASP relaxed 26 defect structures with PBEsol, and then, with r²SCAN, the best at each charge that the defect held. A relaxation stops, often at its first step in the second functional, once it is predicted to gain under 4 meV more in the first or 8 meV in the second, and that gain is counted. One that runs out of steps may have up to 50 meV left. The size correction (after Kumagai and Oba) uses a static permittivity of 9.2 to 9.4 by axis.", "The remaining notes are on the crystal's structure and ground state.", "The gap in r²SCAN is typically 20 to 30% too narrow, by our tests."], "caution": "Some of these results are doubtful; see the notes after them.", "values": {"host_band_gap_eV": 3.7, "stable_charges": [2, 1, 0, -1], "transition_levels": [{"charges": "+2/+1", "above_valence_band_eV": 0.22, "below_conduction_band_eV": 3.48}, {"charges": "+1/0", "above_valence_band_eV": 1.21, "below_conduction_band_eV": 2.49}, {"charges": "0/-1", "above_valence_band_eV": 3.04, "below_conduction_band_eV": 0.66}], "formation_energy_with_fermi_level_at_valence_band_top_eV": {"+2": -0.03, "+1": 0.19, "0": 1.39, "-1": 4.43, "-2": 8.59}, "formation_energy_with_fermi_level_in_mid_gap_eV": 1.39, "growth_for_these_energies": {"chemical_potentials_from_elements_at_0_K_eV": {"Cr": -1.44, "Ge": 0.0}, "in_equilibrium_with": ["elemental Ge", "solid CrN from the Materials Project"]}, "unpaired_electrons": {"+2": 0, "+1": 1, "0": 2, "-1": 3}, "capture_of_a_carrier": {"charge_before": 1, "captures": "electron", "zero_phonon_line_eV": 2.49, "relaxation_energy_eV": 0.55, "mean_phonon_energy_meV": 96, "huang_rhys_factor": null, "classical_barrier_to_nonradiative_capture_eV": null, "emission_peak_if_radiative_eV": 1.95, "emission_width_at_300_K_eV": 0.55}}, "structure": {"cell": {"a": 8.044, "c": 3.08}, "sites": [["Ge", "6h", 0.1714, 0.4063, 0.25], ["N", "2c", "1/3", "2/3", 0.25], ["N", "6h", 0.3306, 0.3028, 0.25]], "relaxed_in": "r²SCAN", "starting_structure": "a calculated one from the Materials Project"}, "ground_state": {"method": "r²SCAN", "program": "our DFT code", "energy_above_hull_meV_per_atom": 0, "magnetic_order": "none"}, "notes_on_the_results": {"notes": ["Aligned by the mean electrostatic potential, HSE06's valence-band top lies 0.63 eV below r²SCAN's, and its conduction-band bottom 0.33 eV above r²SCAN's, whose gap is 2.74 eV with the supercell's settings. Unless it is said below, a deep level stays put while those edges move, so its depth changes by that edge's shift.", "The formation energies and levels are from single points in our DFT code with r²SCAN, at the same k-point, on the structures that VASP relaxed: the perfect cell's and the defect's at charges of +2, +1, 0, −1 and −2. The elements' energies are our DFT code's too, as the chemical potentials are. The structures, the spins, the orbitals that decide which states count and the relaxation that follows a capture are VASP's. So are r²SCAN's own gap and band edges above, and the energy by which the perfect crystal traps a carrier, which therefore compares only roughly with the energies here.", "At a charge of +2, it has 4 N at 1.75 Å, where Ge had 4 N at 1.84 Å. At a charge of +1, with one unpaired electron and 78% of the atoms' spin on one Cr, it has 4 N at 1.78 Å, where Ge had 4 N at 1.84 Å. At a charge of 0, with two unpaired electrons and 91% of the atoms' spin on one Cr, it has 4 N at 1.80 to 1.85 Å, where Ge had 4 N at 1.84 Å. At a charge of −1, with three unpaired electrons and 92% of the atoms' spin on one Cr, it has 4 N at 1.84 to 1.94 Å, where Ge had 4 N at 1.84 Å.", "By these energies the crystal can't form from N₂ at 1000 K and 1 bar (−1.03 eV for N), so the growth that needs the least of that gas is taken, whether or not it is the best.", "At a charge of +1 the defect can capture an electron from the conduction-band bottom, which frees 2.49 eV. The atoms then move, by 1.1 amu^½ Å in mass-weighted distance, and give 0.55 eV to phonons, so the emission peaks at 1.95 eV. Of that relaxation, 0.19 eV is the correction for the cell's size, mostly for the ions' polarisation beyond it. The motion and its forces are only those within the cell. By the forces that set off that motion, the phonons' mean energy is 96 meV. That makes the band 0.54 eV wide at half its height in the cold, and 0.55 eV at 300 K. The classical barrier to capture and the Huang–Rhys factor are too sensitive to the small forces that were left on the initial structure to be given. Any error in HSE06's gap passes into these energies. Stiff modes rule the phonons' mean energy, so a Huang–Rhys factor made from it would be a lower bound. This isn't the light of a transition within Cr's own d or f shells, which wasn't calculated. In our tests in GaN, this method's emission peaks were 0.15 to 0.9 eV too low.", "At a charge of −2 at least one starting structure didn't settle, or rearranged the whole cell, and is left out. Where Cr has a partly filled d or f shell, its levels are less sure, since r²SCAN misplaces such a shell. That near the valence-band top, and at so high a charge, (+2/+1) may not lie in the gap at all, given the error of the correction for the cell's size.", "With the Fermi level less than 0.01 eV above the valence-band top its energy is below zero, so it would form until it had pushed the Fermi level back.", "The level (+2/+1) lies inside r²SCAN's own valence band, and would leave the gap if it moved with that edge to HSE06's. By this method, the last hole at a charge of +2 is bound hardly more deeply, if at all, than one that traps itself in the perfect crystal, which gains 0.29 eV with its self-interaction avoided. So it may belong or pass to the host, and that charge may not be stable. Only the nearest neighbours are listed, so longer bonds may be left out. HSE06 often makes so wide a gap too narrow, by a few tenths of an eV or, in the widest, by over 2 eV, so levels may lie further from one edge or both than is given, and one just inside the true gap may be missed. The edges' error also passes into the formation energies of charged states, and of those with a shallow or localised carrier."]}, "run_times": {"this_property": ["Our DFT code, r²SCAN single point, 7 runs: from 7 s (14 atoms, 72 k-points) to 71 s (84 atoms, 1 k-point) on 4 vCPUs, summing to 4.6 min.", "Our DFT code, HSE06 single point (14 atoms, 72 k-points): 19 s on 16 vCPUs (AMD EPYC).", "Our DFT code, r²SCAN single point with band energies (14 atoms, 160 k-points, bands at 4 k-points): 11 s on 4 vCPUs (AMD EPYC).", "Our DFT code, r²SCAN DFPT Γ-point phonons, permittivity and Born charges with their ground state (14 atoms, 144 k-points, further k-points of its own for the field's response): 40 s on 16 vCPUs (AMD EPYC).", "pydefect, finite-size charge corrections, 23 runs: 2 to 3 s each on 4 vCPUs (AMD EPYC), summing to 51 s.", "Its runs, timed or not, include those on the perfect crystal, and any on an element, but not those behind its hull of competing phases."]}}